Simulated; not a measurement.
{"property": "energy of a planar fault", "host": "InAs", "host_structure": "zinc-blende", "fault": "coherent twin boundary on (1 1 1)", "condition": "+2% of biaxial strain", "series": ["The coherent twin boundary on (1 1 1) in zinc-blende InAs, by biaxial strain"], "definition": "The energy is the excess over the perfect crystal, for each unit of the fault's area. The twin is a rotated one, which keeps the crystal's polarity. The strain lies in the fault's plane, and the crystal is free along the normal.", "method": "r²SCAN, with plane waves and PAW, in a periodic cell of 40 atoms with no vacuum, and two boundaries in its 70 Å. The stacking defines the structure, so none was searched for. The atoms and the cell relaxed along the normal, keeping the threefold symmetry. The plane waves faded out smoothly about a cutoff of 390 eV, with Gaussian smearing of 0.01 eV, and energies are taken to zero width. It was relaxed on 6×6×1 k-points, and its energy is on 11×11×1. The DFT code's search for lower electronic states ran on each final structure, and included magnetic ones. HSE06, PBEsol and LDA repeated it as single points on r²SCAN's structures, at 300, 300 and 300 eV. The structures were scaled by 0.996 for PBEsol and 0.986 for LDA, which brings the pure host to that functional's own volume. HSE06 took the coarser mesh, and its energies add r²SCAN's change from that to the finer one. TASK gave band edges alone. There is no spin–orbit coupling, and no vibration or temperature. Neighbours are listed out to 3.23 Å, or to 1.22 times the nearest one's distance if that is more.", "known_errors": "Against measured intrinsic, I2 and single Shockley faults in 20 semiconductors, the median error was 10% (6 mJ/m²) in r²SCAN, 11% in HSE06, 18% in PBEsol and 29% in LDA. r²SCAN missed by a factor of 1.7 to 4.6 in ZnO, where it was low, and in GaN, InN, BeO, ZnS and ZnSe, where it was high. Other stackings' energies weren't checked. Cells half as long again moved 14 faults' energies by 1.2 mJ/m² (0.5%) on average, and at most by 9 (2.5%). The effect of strain or of carriers hasn't been checked against measurements.", "doubts": ["Some of these results are doubtful; see the notes after them."], "fault_energy_mJ_per_m2": {"r2SCAN": 18.3, "HSE06": 16.1, "PBEsol": 19.2, "LDA": 21.4}, "agreement": "The methods agree on the sign. They span 5.3, or 28% of their mean size.", "band_edges": {"about": "These are one-electron levels of the repeated cell, with no exciton. Each shift is from the perfect crystal's edge, aligned by the atoms' potentials midway between faults, and a narrowing over the gap means that the bands overlap. r²SCAN looked for the edges at the crystal's valleys and along lines of the plane's zone, and the other functionals took its best k-points, which are in the cell's first two reciprocal vectors. A share is a level's within 4 Å of a fault's middle, where 20% of the atoms lie. A level that the fault binds weakly or repels depends on the faults' spacing, and on the field that their steps of potential leave between them. A shift away from the gap comes from the repetition, and a lone fault has none. Against 12 measured falls of an exciton's energy at stacking faults, HSE06's narrowing had a median error of 23% (0.03 eV). It was within 15% for six of seven faults in 4H-SiC and 78% too large for the (4,1) fault, and 31 to 52% too small in GaN, ZnO and GaAs. Other boundaries' levels weren't checked. Cells half as long again moved five narrowings by 0.02 eV (14%) on average, and more than doubled 3C-SiC's, which is polar.", "HSE06": {"perfect_gap_eV": 0.157, "narrowing_eV": 0.045, "last_filled_level": {"shift_eV": 0.042, "share_near_a_fault": 0.2, "k_in_the_plane": [0.025, 0.0]}, "first_empty_level": {"shift_eV": -0.003, "share_near_a_fault": 0.19, "k_in_the_plane": [0.0, 0.0]}}, "r2SCAN": {"perfect_gap_eV": 0.204, "narrowing_eV": 0.164, "last_filled_level": {"shift_eV": 0.157, "share_near_a_fault": 0.2, "k_in_the_plane": [0.025, 0.0]}, "first_empty_level": {"shift_eV": -0.007, "share_near_a_fault": 0.2, "k_in_the_plane": [0.0, 0.0]}}, "TASK": {"perfect_gap_eV": 0.408, "narrowing_eV": -0.001, "last_filled_level": {"shift_eV": 0.005, "share_near_a_fault": 0.19, "k_in_the_plane": [0.025, 0.0]}, "first_empty_level": {"shift_eV": 0.006, "share_near_a_fault": 0.18, "k_in_the_plane": [0.0, 0.0]}}, "agreement_on_the_narrowing": "A method is within 0.01 of zero, so the sign is unsure. They span 0.165, or 236% of their mean size."}, "rise_in_an_electron's_potential_energy_across_the_fault_towards_the_cation_face_eV": {"r2SCAN": 0.021, "HSE06": 0.022, "PBEsol": 0.02, "LDA": 0.017}, "at_the_fault_r2SCAN": {"energy_for_each_cell_of_the_plane_meV": 19.2, "area_of_that_cell_ang2": 16.81, "on_the_coarser_mesh_mJ_per_m2": 18.0, "expansion_along_the_normal_ang": 0.011, "layers_by_cubic_or_hexagonal_stacking": "ccccchccccccccchcccc", "nearest_inequivalent_atoms": [{"element": "In", "height_ang": -4.82, "stacking": "cubic", "neighbours_ang": "1 As at 2.650, 3 As at 2.678", "bader_charge_e": 0.84}, {"element": "As", "height_ang": -2.17, "stacking": "cubic", "neighbours_ang": "1 In at 2.650, 3 In at 2.680", "bader_charge_e": -0.85}, {"element": "In", "height_ang": -1.33, "stacking": "hexagonal", "neighbours_ang": "1 As at 2.660, 3 As at 2.680", "bader_charge_e": 0.84}, {"element": "As", "height_ang": 1.33, "stacking": "hexagonal", "neighbours_ang": "1 In at 2.660, 3 In at 2.678", "bader_charge_e": -0.84}, {"element": "In", "height_ang": 2.17, "stacking": "cubic", "neighbours_ang": "1 As at 2.650, 3 As at 2.678", "bader_charge_e": 0.85}, {"element": "As", "height_ang": 4.82, "stacking": "cubic", "neighbours_ang": "1 In at 2.650, 3 In at 2.678", "bader_charge_e": -0.84}]}, "perfect_crystal_r2SCAN": {"space_group": "F-43m (216)", "unstrained_cell_to_which_the_indices_refer": {"a_ang": 6.109, "b_ang": 6.109, "c_ang": 6.109, "alpha": 90.0, "beta": 90.0, "gamma": 90.0}, "bulk_modulus_at_fixed_shape_and_sites_GPa": 57, "unstrained_gap_eV": 0.09, "stress_xx_yy_zz_GPa_tension_positive": [2.3, 2.3, 0.0], "atoms": [{"element": "As", "neighbours_ang": "1 In at 2.650, 3 In at 2.678", "bader_charge_e": -0.84}, {"element": "In", "neighbours_ang": "1 As at 2.650, 3 As at 2.678", "bader_charge_e": 0.84}]}, "structure_r2SCAN": {"space_group": "P6_3mc (186)", "cell_ang": [[4.406, 0.0, 0.0], [2.203, 3.816, 0.0], [0.0, 0.0, 69.76]], "atoms_ang": ["In 0.000 0.000 -0.011", "As 0.000 0.000 2.639", "In 4.406 2.544 3.475", "As 4.406 2.544 6.126", "In 2.203 1.272 6.962", "As 2.203 1.272 9.612", "In 0.000 0.000 10.448", "As 0.000 0.000 13.098", "In 4.406 2.544 13.934", "As 4.406 2.544 16.584", "In 2.203 1.272 17.427", "As 2.203 1.272 20.088", "In 4.406 2.544 20.924", "As 4.406 2.544 23.574", "In 0.000 0.000 24.410", "As 0.000 0.000 27.060", "In 2.203 1.272 27.896", "As 2.203 1.272 30.546", "In 4.406 2.544 31.382", "As 4.406 2.544 34.033", "In 0.000 0.000 34.869", "As 0.000 0.000 37.519", "In 2.203 1.272 38.355", "As 2.203 1.272 41.006", "In 4.406 2.544 41.841", "As 4.406 2.544 44.492", "In 0.000 0.000 45.328", "As 0.000 0.000 47.978", "In 2.203 1.272 48.814", "As 2.203 1.272 51.464", "In 4.406 2.544 52.307", "As 4.406 2.544 54.967", "In 2.203 1.272 55.804", "As 2.203 1.272 58.453", "In 0.000 0.000 59.289", "As 0.000 0.000 61.940", "In 4.406 2.544 62.776", "As 4.406 2.544 65.426", "In 2.203 1.272 66.262", "As 2.203 1.272 68.913"]}, "notes_on_the_results": {"doubts": ["In HSE06 the DFT code warned of gap_may_close. That is a numerical caution on a cell with little or no gap, and not a finding."]}, "run_times": ["r²SCAN relaxation of the perfect crystal, in the DFT code (2 atoms): 10 s on 8 vCPUs (AMD EPYC).", "r²SCAN relaxation of a fault, with single points of it and of the perfect crystal, in the DFT code (40 atoms): 360 s on 16 vCPUs (AMD EPYC).", "HSE06 single points on r²SCAN's structures, in the DFT code (40 atoms): 603 s on 16 vCPUs (AMD EPYC).", "PBEsol search for the perfect crystal's volume, in the DFT code (2 atoms): 4 s on 8 vCPUs (AMD EPYC).", "PBEsol single points on r²SCAN's structures, in the DFT code (40 atoms): 339 s on 16 vCPUs (Intel Xeon).", "LDA search for the perfect crystal's volume, in the DFT code (2 atoms): 4 s on 8 vCPUs (AMD EPYC).", "LDA single points on r²SCAN's structures, in the DFT code (40 atoms): 200 s on 16 vCPUs (AMD EPYC).", "TASK single points on r²SCAN's structures, in the DFT code (40 atoms): 921 s on 16 vCPUs (Intel Xeon)."]}